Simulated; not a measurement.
{"material": "amorphous Zn₇₁Ga₂₉ oxide", "family": "amorphous oxide semiconductors", "design": {"base": "Zn", "second": "Ga", "second_percent": 29, "third": null, "third_percent": 0, "fourth": null, "fourth_percent": 0}, "nominal_atomic_percent": {"Ga": 13.52, "O": 53.38, "Zn": 33.1}, "method": "One cell of this glass, which learned potentials quenched from the melt and DFT then relaxed. One cell's values scatter about the glass's. Springs kept the hot anions from pairing. So fast a quench leaves more disorder than a real glass has, and the composition may really crystallise or unmix. VASP then calculated the cells in r²SCAN+rVV10 at one k-point, without spin. A cell counts as relaxed if no force is over 0.15 eV/Å. A learned potential proposes how the ions follow a strain or a field, and directions in which it slides are pinned. That can leave one cell's modulus a fifth too high. The moduli are Voigt's averages, an upper bound. Neighbours are counted within 1.32 times the cation's usual distance to its three nearest anions, and their means are over the cations. The mean bond length averages each kind of bond's median. The formation energy is from the elements' crystals and molecules, whose runs had their own cutoff and k-meshes, with no correction. The electrons' responses are plain r²SCAN's. ε∞ is from our DFT code, by perturbation theory on a 3×3×3 mesh, with the cells as VASP had relaxed them. The ions' part of κ is VASP's, with Born charges from a finite field at one k-point. The spectrum is VASP's, of independent electrons on a 3×3×3 mesh, with the empty bands raised by HSE06's shift. Tauc's line is fitted where α is 30,000 to 200,000 per cm, and no gap is given where it ends well below the cells' lowest transitions. The index is at 633 nm, from our DFT code's ε∞, with that spectrum's dispersion.", "check_against_measurements": {"summary": "Against measurements on dense films and bulk glasses of oxides and oxynitrides, this method's mean error, and its root-mean-square error in a change, were: density 1% low and 5% (45 cases); Young's modulus 18% low and 21% (29 cases); index 1% high and 3% (34 cases); dielectric constant κ 3% low and 37% (76 cases); Tauc gap 13% low and 23% (31 cases, and 1 with no value). Over amorphous materials of all sorts, they were 1% high and 2% for 50 bond lengths, and 1% high and 13% for 53 coordination numbers. No formation energy or thermal conductivity was compared. Those cases had ε∞ from VASP's finite field at one k-point, so the index and κ with our DFT code's ε∞ haven't been compared with measurements.", "properties": {"density": {"bar": "met", "least_change_taken_as_resolved": "12%"}, "Young's modulus": {"bar": "missed, with an error in a change of 21% (23% among films), against a bar of 11% and 64% for predicting no change", "least_change_taken_as_resolved": "26%"}, "refractive index": {"bar": "missed, with an error in a change of 4.1% among films, against a bar of 3.5% and 19% for predicting no change", "least_change_taken_as_resolved": "7%"}, "dielectric constant κ": {"bar": "missed, with an error in a change of 37% (45% among films), against a bar of 15% and 90% for predicting no change", "least_change_taken_as_resolved": "57%"}, "mean bond length": {"bar": "missed, with an error in a change of 2.7% among films, against a bar of 2% and 22% for predicting no change", "least_change_taken_as_resolved": "4%"}, "mean coordination number": {"bar": "missed, with an error in a change of 13% (15% among films), against a bar of 10% and 69% for predicting no change", "least_change_taken_as_resolved": "17%"}}}, "atoms_in_the_cell": {"Ga": 14, "O": 55, "Zn": 34}, "density_g_per_cm3": 5.289, "youngs_modulus_gpa": 89.238, "mean_coordination": 4.125, "mean_bond_length_angstrom": 1.946, "formation_energy_ev_per_atom": -1.694, "static_dielectric_constant": 11.89, "refractive_index": 2.023, "bulk_modulus_gpa": 82.503, "shear_modulus_gpa": 33.809, "electronic_dielectric_constant": 3.89, "hse06_gap_between_levels_at_gamma_ev": 2.708, "failures": [], "structure_from_the_learned_potential": {"cubic_cell_side_angstrom": 10.914, "positions_angstrom": {"Ga": [[6.612, 0.01, 7.661], [0.103, 3.43, 8.044], [2.284, 10.688, 2.485], [7.705, 4.424, 0.9], [10.411, 10.484, 0.818], [2.294, 1.665, 7.613], [2.57, 10.34, 10.346], [6.113, 0.636, 4.146], [4.293, 5.389, 3.46], [2.775, 7.027, 5.802], [5.405, 5.733, 6.334], [2.448, 3.534, 10.431], [6.617, 3.693, 3.889], [8.871, 0.131, 5.219]], "O": [[3.568, 9.497, 1.916], [4.005, 2.777, 0.078], [1.224, 9.967, 3.799], [8.474, 4.042, 4.999], [1.089, 3.626, 0.774], [9.923, 9.847, 10.043], [4.286, 10.887, 10.5], [6.942, 8.167, 3.499], [1.344, 10.649, 0.82], [7.903, 3.423, 2.503], [4.9, 10.3, 7.666], [9.899, 6.844, 3.506], [0.088, 8.284, 7.818], [1.696, 0.263, 8.865], [7.975, 6.074, 1.746], [1.056, 6.558, 5.516], [3.808, 7.177, 4.247], [9.784, 1.238, 1.127], [10.148, 2.228, 9.08], [4.642, 6.449, 1.846], [10.042, 4.994, 7.893], [2.592, 1.563, 2.786], [5.65, 0.849, 2.296], [6.455, 4.665, 7.43], [9.721, 9.153, 1.914], [6.316, 1.668, 8.451], [10.649, 6.753, 10.814], [9.411, 9.229, 5.062], [8.695, 6.802, 6.357], [7.77, 9.541, 8.223], [7.881, 0.249, 3.516], [5.854, 7.538, 6.425], [5.126, 3.888, 2.543], [4.898, 10.227, 4.551], [2.208, 8.581, 9.828], [7.219, 0.311, 5.972], [0.859, 3.025, 6.385], [6.837, 9.034, 0.795], [4.997, 7.098, 9.165], [5.926, 2.356, 4.912], [1.836, 3.157, 8.776], [2.893, 5.353, 10.696], [3.737, 2.519, 6.858], [10.16, 0.156, 6.798], [3.037, 8.552, 6.755], [9.221, 4.262, 10.869], [6.296, 4.488, 10.683], [2.101, 0.288, 6.348], [1.457, 6.857, 2.255], [3.598, 5.538, 6.576], [10.066, 1.362, 4.378], [7.941, 6.971, 9.333], [5.847, 5.278, 4.584], [10.877, 4.074, 3.419], [2.696, 4.482, 3.93]], "Zn": [[3.131, 7.735, 2.37], [1.154, 5.68, 0.785], [3.315, 7.048, 9.956], [5.387, 8.382, 4.621], [0.254, 8.273, 9.773], [9.495, 9.247, 7.083], [10.318, 2.723, 0.05], [9.65, 7.166, 1.533], [5.691, 2.686, 6.887], [0.956, 5.756, 3.767], [2.76, 3.865, 5.816], [3.833, 10.478, 6.042], [9.399, 5.722, 9.666], [4.307, 2.159, 2.068], [9.106, 5.018, 3.337], [7.937, 8.88, 10.108], [7.43, 7.673, 7.564], [6.414, 7.258, 1.805], [1.511, 3.129, 2.718], [1.597, 9.553, 7.569], [10.304, 3.162, 5.067], [10.794, 8.641, 3.644], [5.233, 10.235, 1.181], [7.84, 9.593, 2.427], [10.422, 0.404, 8.723], [4.67, 4.756, 0.722], [5.023, 1.607, 9.81], [10.628, 6.617, 6.827], [8.911, 1.724, 2.726], [8.293, 4.882, 6.707], [4.685, 8.442, 7.891], [0.648, 0.352, 5.146], [8.377, 7.56, 4.606], [6.338, 5.725, 9.255]]}}, "structure_relaxed_by_dft": {"cubic_cell_side_angstrom": 10.86, "positions_angstrom": {"Ga": [[6.597, 0.021, 7.629], [0.112, 3.381, 7.931], [2.302, 10.638, 2.545], [7.631, 4.37, 0.857], [10.375, 10.424, 0.841], [2.442, 1.579, 7.711], [2.637, 10.268, 10.424], [6.084, 0.628, 4.129], [4.246, 5.393, 3.43], [2.73, 7.029, 5.762], [5.331, 5.718, 6.315], [2.413, 3.491, 10.371], [6.571, 3.694, 3.876], [8.844, 0.116, 5.173]], "O": [[3.546, 9.48, 1.785], [3.961, 2.729, 0.102], [1.28, 9.875, 3.861], [8.378, 4.034, 4.955], [1.062, 3.562, 0.775], [9.896, 9.779, 10.005], [4.365, 10.84, 10.402], [6.89, 8.113, 3.468], [1.348, 10.665, 0.882], [7.836, 3.394, 2.468], [4.865, 10.299, 7.614], [9.808, 6.774, 3.474], [0.112, 8.23, 7.815], [1.745, 0.246, 8.923], [7.893, 6.037, 1.684], [0.986, 6.701, 5.396], [3.759, 7.175, 4.199], [9.656, 1.208, 1.071], [10.088, 2.201, 8.984], [4.578, 6.443, 1.789], [10.0, 4.967, 7.828], [2.596, 1.563, 2.883], [5.643, 0.88, 2.274], [6.413, 4.653, 7.394], [9.721, 9.081, 1.937], [6.371, 1.688, 8.427], [10.591, 6.682, 10.753], [9.386, 9.163, 5.026], [8.641, 6.803, 6.347], [7.761, 9.498, 8.176], [7.849, 0.235, 3.485], [5.785, 7.527, 6.404], [5.088, 3.895, 2.524], [4.812, 10.183, 4.453], [2.23, 8.537, 9.837], [7.167, 0.272, 5.912], [0.822, 3.116, 6.24], [6.844, 8.988, 0.779], [4.991, 7.078, 9.152], [5.884, 2.348, 4.895], [1.829, 3.123, 8.698], [2.845, 5.305, 10.643], [3.774, 2.523, 6.874], [10.108, 0.16, 6.761], [3.027, 8.527, 6.75], [9.163, 4.22, 10.792], [6.216, 4.386, 10.583], [2.096, 0.309, 6.383], [1.413, 6.848, 2.237], [3.514, 5.514, 6.538], [10.038, 1.349, 4.324], [7.897, 6.929, 9.298], [5.792, 5.282, 4.565], [10.786, 4.052, 3.339], [2.655, 4.468, 3.901]], "Zn": [[3.085, 7.734, 2.321], [1.112, 5.607, 0.806], [3.328, 7.007, 9.981], [5.351, 8.352, 4.594], [0.29, 8.211, 9.767], [9.477, 9.171, 7.032], [10.255, 2.678, 0.013], [9.586, 7.12, 1.511], [5.72, 2.69, 6.862], [0.938, 5.7, 3.743], [2.711, 3.803, 5.799], [3.79, 10.396, 5.979], [9.353, 5.675, 9.587], [4.275, 2.164, 2.088], [9.022, 4.983, 3.255], [7.957, 8.84, 10.054], [7.349, 7.648, 7.548], [6.354, 7.237, 1.756], [1.484, 3.089, 2.721], [1.615, 9.51, 7.617], [10.195, 3.166, 4.999], [10.821, 8.509, 3.683], [5.285, 10.211, 1.151], [7.844, 9.519, 2.422], [10.374, 0.368, 8.688], [4.616, 4.723, 0.707], [5.079, 1.664, 9.79], [10.585, 6.583, 6.791], [8.854, 1.719, 2.692], [8.251, 4.885, 6.666], [4.657, 8.448, 7.911], [0.668, 0.379, 5.157], [8.319, 7.516, 4.58], [6.308, 5.679, 9.208]]}}, "run_times": ["r²SCAN response to a field in our DFT code, 4 runs (103 atoms): 25 to 29 s each on one H100."]}